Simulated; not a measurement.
{"formula": "InCrO4", "space_group": "Cmcm", "property": "surface energy and band edges", "of": {"face": "(1 1 0)", "termination": "O (out of 3 O), with Cr at 1.76 Å, 2 O (out of 3 O) at 2.25 Å and O at 2.44 Å beneath it as cut"}, "method": {"name": "r²SCAN+U (U = 1 eV on Cr) on a slab", "program": "dft"}, "notes": ["The cut isn't flat, but goes round some atoms.", "The cut breaks 11.9 In–O (2.17 Å) bonds per nm², for the two new faces together.", "In the slab, the orbitals that have a U started from the crystal's own filling. The free atoms were slightly shaken. The outer ions' other fillings weren't searched, and one may lie lower.", "The slab is bare and stoichiometric. A learned potential (PET-OMat) chose its cut and starting positions, from which r²SCAN+U relaxed it.", "The remaining notes are on the crystal's structure and ground state.", "r²SCAN+U can choose the wrong magnetic order, or give one to a crystal that really has none."], "caution": "Some of these results are doubtful; see the notes after them.", "values": {"surface_energy_J_per_m2": null, "ionisation_energy_eV": null, "electron_affinity_eV": null}, "structure": {"cell": {"a": 5.728, "b": 8.249, "c": 6.678}, "sites": [["In", "4a", 0, 0, 0], ["Cr", "4c", 0, 0.3634, 0.25], ["O", "8f", 0, 0.2596, 0.0391], ["O", "8g", 0.2411, 0.9787, 0.25]], "relaxed_in": "r²SCAN+U (U = 1 eV on Cr)", "starting_structure": "a calculated one from the Open Quantum Materials Database", "slab": {"atoms": 36, "thickness_A": 14.1, "surface_cell": {"a": 5.02, "b": 6.68, "gamma": 90.0}}}, "ground_state": {"method": "r²SCAN+U", "program": "dft", "energy_above_hull_meV_per_atom": 73, "magnetic_order": "antiferromagnetic", "kind_of_order_is_decided_in_this_method": false}, "notes_on_the_results": {"notes": ["The slab, or the cell that it's set against, may not have kept the crystal's state of spins and orbitals. So its figures are unreliable, and none is given as a value.", "The remaining notes are on the crystal's structure and ground state.", "The magnetic order is undecided, since the lowest states are too close to rank with confidence.", "The gap depends on the order: in r²SCAN+U and on the same k-points, another state, with a net moment of 1.0 μB per formula unit, has a gap that is 0.37 eV narrower.", "In our tests on oxides of tetravalent or pentavalent Cr, so narrow a gap in r²SCAN with a U was typically a quarter of HSE06's. So it may be several times too narrow, though the only one that we could set against measurement was too wide."], "on_the_method": {"known_error": "None applies, since it gives no value."}}, "run_times": {"this_property": ["The learned potential PET-OMat, first guess at the structure, which DFT may not use (12 atoms): 10 s on 4 vCPUs (AMD EPYC).", "The learned potential PET-OMat, screening and relaxations of candidate slabs, 3 runs (at most 96 atoms): from 88 s (1 face) to 10 min (13 faces) on 16 vCPUs (AMD EPYC), summing to 13 min.", "r²SCAN+U relaxation in a fixed cell, 9 runs (spin-polarised): from 69 s (12 atoms, 240 k-points, 5 steps) to 10 min (72 atoms, 12 k-points, cell with vacuum, 6 steps) on 16 vCPUs (Intel Xeon), summing to 35 min.", "r²SCAN+U single point, 2 runs (12 atoms, spin-polarised): 93 s (240 k-points) and 2.2 min (234 k-points) on 4 vCPUs (Intel Xeon).", "r²SCAN+U single point, 9 runs (spin-polarised): from 40 s (24 atoms, 120 k-points) to 5.3 min (72 atoms, 20 k-points, cell with vacuum) on 16 vCPUs (Intel Xeon), summing to 18 min.", "r²SCAN+U single point with band energies, 2 runs (72 atoms, spin-polarised, cell with vacuum): 4.8 min (18 k-points, bands at 22 k-points) and 7.1 min (20 k-points, bands at 29 k-points) on 16 vCPUs (Intel Xeon).", "r²SCAN+U single point with band energies, 2 runs (12 atoms, bands at 1 k-point, spin-polarised): 22 s (48 k-points) and 48 s (180 k-points) on 4 vCPUs (Intel Xeon).", "HSE06 single point with band energies (12 atoms, 48 k-points, bands at 4 k-points, spin-polarised): 33 s on 16 vCPUs (Intel Xeon).", "HSE06 single point, 2 runs (48 atoms, spin-polarised, cell with vacuum): 42 min (6 k-points) and 2.1 h (8 k-points) on 16 vCPUs (Intel Xeon).", "Together these used 67 vCPU-hours.", "These runs were for 4 cuts of its faces together."]}}